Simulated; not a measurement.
{"material": "amorphous SiO₂/largely crystalline HfO₂ with an oxide layer of 75% Ta and 25% Ba", "family": "dipole layers between amorphous silica and largely crystalline hafnia", "design": {"dopant": "Ta", "codopant": "Ba", "share": 25}, "added_cations_1e14_per_cm2": {"Ba": 1.81, "Ta": 5.44}, "method": "Learned potentials made this structure. NEP89 quenched the two films, and PET-MAD relaxed them, and then, with every mass set to 25 u, melted the middle of the stack at 5000 K, held it at 3200 K for 4.5 ps, cooled it to 1400 K in 9 ps and then to 100 K, and relaxed it. r²SCAN at 500 eV (PAW, Γ point, dipole correction) then relaxed it for up to 12 steps, towards 0.12 eV/Å. Atoms tagged 0 stayed where the potentials put them, and those tagged 2 moved as one body. The undoped stacks' and crystalline oxides' values were calculated beforehand in the DFT code, with the same PAW files. A threshold shift is the vacuum step of a blank, which is the same stack with a layer of HfO₂, less this stack's.", "check_against_measurements": "This method missed its check: for six elements, differences between mean shifts were 0.32 V off, where 0.25 was allowed and predicting no change gives 0.44. That supports a large change's direction, and not its size. The other quantities are unchecked. No measured shift was compared for Ba.", "limits": "There is no silicon channel, gate metal or fixed charge, and the layer was put at the interface by hand. The potentials have no explicit long-range electrostatics. PET-MAD's energies favour large dipoles more than r²SCAN's do, so it probably exaggerates differences between layers. The slab's free faces can set its gap. The melt's height is fixed by an assumed volume for each oxide, which the added thickness mostly repeats.", "note": "This is one small glass. Its step scatters from glass to glass by 0.6 to 1.2 V, depending on the layer, so only the mean of many is a prediction. A state's shares are as the DFT code divides it among the atoms, and another division would give other shares.", "zero_of_the_shifts": "The blank only adds HfO₂ to HfO₂, which should shift nothing, yet its vacuum step lies 0.26 ± 0.05 V from that of the stack with no layer, for an unknown cause. So the zero of these shifts is unsure by about that much, and those from the blank were mostly more negative than the measured ones.", "threshold_shift_of_all_cells_V": {"mean": -0.51, "standard_error": 0.082, "cells": 127, "mean_from_the_stack_with_no_layer": -0.246}, "r2SCAN": {"vacuum_step_hafnia_less_silica_eV": -0.901, "slab_gap_eV": 3.695, "highest_filled_state_shares": {"O": 0.93, "Si": 0.0, "Hf": 0.05, "Ba": 0.0, "Ta": 0.02}, "lowest_empty_state_shares": {"O": 0.36, "Si": 0.0, "Hf": 0.1, "Ba": 0.0, "Ta": 0.53}, "threshold_shift_V": -0.189, "largest_force_left_eV_per_angstrom": 0.118, "dopants": {"Ba": {"effective_coordination_number": 5.09, "oxygen_bond_angstrom": 2.752, "share_of_its_oxygens_on_Si": 0.45, "share_of_its_oxygens_on_Hf": 0.45}, "Ta": {"effective_coordination_number": 4.98, "oxygen_bond_angstrom": 1.949, "share_of_its_oxygens_on_Si": 0.18, "share_of_its_oxygens_on_Hf": 0.71}}, "Si_O_Si_bridges": 44, "oxygens_on_one_Si": 8, "O_O_bonds": 0}, "structure_from_the_learned_potentials": {"cell_angstrom": [10.5, 10.5, 30.0], "elements": "O O O Si O O Si Si O O O O O O Si O O Si Si O O O Si O O Si Si Si Si O O O Si Si O O O O O O O O O Si O Si O O O O O O Si Si Si O Si O Si O Si O O Si O Si Si O O O O O O O Hf Hf O O O Hf O O O Hf O Hf Hf O O O O Hf O Hf O O Hf O Hf O Hf O O Hf O Hf O O O O O O Hf O O O O Hf Hf Hf O O O O O Hf O Hf O O O Hf Hf Hf O O Hf O Hf O O O O O Ba O O Ta O O O Ta Ba O O Ta O O O O O O Ta O Ta O Ta O O", "tags": "0101010001001100011110011111000000101000011100110011001110000000111100112121111221111222211111112111122221221222211122112221111212112112212211211111111111111111111111111", "positions_angstrom": [[1.491, 1.993, 8.884], [2.344, 4.142, 10.363], [9.067, 2.102, 5.379], [6.512, 8.968, 10.811], [9.126, 8.83, 7.536], [3.094, 5.574, 12.541], [10.117, 4.784, 8.26], [3.852, 3.66, 6.548], [1.049, 8.034, 7.603], [5.141, 8.452, 10.173], [8.272, 7.332, 5.536], [5.706, 0.946, 8.105], [7.478, 2.053, 9.925], [0.249, 10.192, 8.882], [5.2, 6.271, 7.162], [8.322, 10.027, 5.341], [3.523, 3.583, 8.108], [0.702, 0.906, 9.785], [2.233, 4.392, 11.981], [0.625, 4.483, 12.279], [9.344, 9.008, 11.971], [2.605, 4.09, 5.635], [10.39, 8.672, 8.539], [3.786, 9.924, 11.819], [9.304, 6.255, 11.843], [8.564, 2.097, 11.134], [9.049, 10.228, 12.989], [9.798, 4.77, 11.436], [1.323, 4.971, 6.01], [8.034, 4.657, 5.732], [4.728, 7.453, 6.156], [4.507, 6.543, 8.61], [7.152, 0.854, 8.857], [3.943, 8.838, 6.452], [2.627, 8.076, 10.273], [4.949, 4.838, 6.458], [10.071, 4.736, 9.841], [9.481, 3.463, 7.556], [6.614, 1.457, 5.66], [8.233, 0.871, 7.638], [0.058, 4.29, 5.27], [7.185, 10.04, 9.787], [2.636, 2.954, 12.724], [3.946, 7.93, 9.266], [1.112, 4.947, 7.638], [1.286, 8.006, 5.99], [10.005, 1.633, 10.562], [3.694, 1.976, 10.399], [4.82, 10.1, 6.025], [6.773, 6.34, 7.423], [8.687, 3.602, 11.725], [10.065, 7.792, 9.841], [9.26, 3.594, 5.939], [5.319, 1.043, 6.515], [2.785, 2.933, 9.391], [7.492, 7.672, 10.743], [1.288, 9.938, 13.884], [9.29, 6.03, 7.621], [9.034, 8.709, 5.912], [0.013, 8.662, 5.262], [8.076, 6.075, 6.539], [2.578, 8.879, 5.602], [1.52, 6.485, 5.513], [8.101, 0.973, 6.015], [6.292, 9.448, 12.328], [2.392, 9.26, 11.355], [9.056, 7.669, 11.111], [1.649, 0.179, 10.922], [3.565, 8.89, 8.031], [4.25, 2.17, 6.119], [2.484, 0.547, 13.834], [8.207, 1.024, 12.337], [7.003, 5.41, 24.031], [7.145, 8.546, 19.98], [4.291, 5.648, 24.131], [4.832, 8.951, 20.398], [6.174, 6.665, 16.53], [10.491, 0.293, 13.42], [5.031, 6.989, 20.495], [4.408, 1.745, 24.171], [8.315, 0.296, 24.173], [2.801, 8.736, 19.598], [7.359, 4.423, 20.786], [9.164, 9.068, 20.112], [3.414, 2.652, 18.326], [7.073, 7.338, 23.345], [1.509, 3.604, 22.562], [5.37, 7.36, 24.564], [0.089, 3.528, 24.15], [9.323, 6.977, 16.046], [9.173, 3.453, 19.647], [1.729, 3.613, 18.742], [9.263, 10.364, 16.586], [6.356, 0.179, 14.025], [8.42, 1.382, 21.791], [10.254, 7.378, 20.445], [9.666, 9.118, 23.966], [3.454, 9.386, 22.032], [4.089, 5.31, 20.406], [6.648, 2.138, 18.5], [2.086, 0.053, 18.947], [8.132, 8.096, 24.738], [8.418, 6.22, 22.2], [9.281, 5.147, 23.725], [5.798, 1.994, 22.738], [4.633, 1.711, 19.874], [2.822, 2.154, 23.089], [5.002, 5.435, 22.316], [0.298, 10.316, 20.705], [2.437, 5.06, 23.568], [3.086, 0.037, 24.33], [8.59, 9.051, 22.256], [6.493, 3.916, 22.583], [4.973, 8.03, 18.311], [2.879, 0.975, 20.624], [5.031, 3.474, 20.706], [10.364, 6.807, 24.211], [4.281, 8.974, 23.8], [9.923, 5.375, 17.24], [7.027, 7.579, 18.204], [4.738, 3.695, 24.646], [5.599, 0.055, 24.291], [8.126, 3.335, 23.629], [6.579, 9.597, 17.292], [2.346, 6.495, 21.067], [9.256, 5.448, 20.498], [0.859, 6.99, 17.327], [9.493, 1.839, 23.508], [8.237, 5.939, 18.78], [0.314, 0.39, 24.118], [5.605, 5.016, 18.527], [9.766, 1.607, 20.217], [6.935, 0.155, 22.665], [1.504, 7.236, 19.285], [3.587, 7.732, 16.308], [2.984, 7.388, 24.026], [1.795, 0.258, 22.597], [2.269, 3.906, 20.693], [1.401, 6.865, 22.819], [5.906, 8.809, 22.398], [0.41, 1.979, 21.987], [0.085, 5.074, 22.096], [0.943, 8.834, 22.934], [5.777, 0.324, 20.843], [2.819, 2.704, 15.532], [5.11, 1.568, 13.1], [0.62, 9.169, 18.397], [4.462, 6.125, 17.123], [4.414, 10.458, 18.7], [8.129, 9.787, 14.206], [3.997, 5.014, 15.788], [7.692, 0.57, 17.266], [4.3, 7.239, 13.732], [0.834, 1.802, 18.865], [0.874, 4.045, 16.882], [3.534, 1.316, 12.212], [0.369, 5.293, 19.128], [8.85, 8.377, 18.14], [1.69, 8.772, 12.744], [8.613, 0.41, 19.128], [2.756, 10.39, 16.937], [6.941, 1.286, 15.701], [10.246, 8.521, 16.692], [0.884, 9.119, 15.217], [7.224, 3.933, 18.76], [3.042, 5.723, 18.59], [4.362, 9.401, 16.947], [5.006, 9.769, 15.154], [8.26, 4.029, 17.209]]}, "structure_after_r2SCAN": {"cell_angstrom": [10.5, 10.5, 30.0], "elements": "O O O Si O O Si Si O O O O O O Si O O Si Si O O O Si O O Si Si Si Si O O O Si Si O O O O O O O O O Si O Si O O O O O O Si Si Si O Si O Si O Si O O Si O Si Si O O O O O O O Hf Hf O O O Hf O O O Hf O Hf Hf O O O O Hf O Hf O O Hf O Hf O Hf O O Hf O Hf O O O O O O Hf O O O O Hf Hf Hf O O O O O Hf O Hf O O O Hf Hf Hf O O Hf O Hf O O O O O Ba O O Ta O O O Ta Ba O O Ta O O O O O O Ta O Ta O Ta O O", "tags": "0101010001001100011110011111000000101000011100110011001110000000111100112121111221111222211111112111122221221222211122112221111212112112212211211111111111111111111111111", "positions_angstrom": [[1.491, 1.993, 8.884], [2.337, 4.174, 10.326], [9.067, 2.102, 5.379], [6.584, 8.962, 10.806], [9.126, 8.83, 7.536], [3.06, 5.728, 12.443], [10.117, 4.784, 8.26], [3.852, 3.66, 6.548], [1.049, 8.034, 7.603], [5.233, 8.406, 10.145], [8.272, 7.332, 5.536], [5.706, 0.946, 8.105], [7.467, 2.046, 9.942], [0.222, 10.201, 8.854], [5.2, 6.271, 7.162], [8.322, 10.027, 5.341], [3.523, 3.583, 8.108], [0.702, 0.901, 9.76], [2.289, 4.46, 11.942], [0.676, 4.409, 12.265], [9.522, 9.019, 11.921], [2.605, 4.09, 5.635], [10.39, 8.672, 8.539], [3.92, 10.084, 11.63], [9.404, 6.255, 11.868], [8.591, 2.107, 11.118], [9.246, 10.232, 12.947], [9.847, 4.756, 11.445], [1.323, 4.971, 6.01], [8.034, 4.657, 5.732], [4.728, 7.453, 6.156], [4.507, 6.543, 8.61], [7.152, 0.854, 8.857], [3.943, 8.838, 6.452], [2.705, 8.112, 10.279], [4.949, 4.838, 6.458], [10.069, 4.734, 9.839], [9.481, 3.463, 7.556], [6.614, 1.457, 5.66], [8.233, 0.871, 7.638], [0.058, 4.29, 5.27], [7.232, 10.027, 9.758], [2.874, 3.088, 12.671], [3.993, 7.939, 9.265], [1.112, 4.947, 7.638], [1.286, 8.006, 5.99], [10.012, 1.648, 10.517], [3.763, 2.038, 10.321], [4.82, 10.1, 6.025], [6.773, 6.34, 7.423], [8.713, 3.605, 11.721], [10.114, 7.751, 9.815], [9.26, 3.594, 5.939], [5.319, 1.043, 6.515], [2.774, 2.95, 9.379], [7.588, 7.683, 10.769], [1.525, 10.09, 13.798], [9.29, 6.03, 7.621], [9.034, 8.709, 5.912], [0.013, 8.662, 5.262], [8.076, 6.075, 6.539], [2.578, 8.879, 5.602], [1.52, 6.485, 5.513], [8.101, 0.973, 6.015], [6.37, 9.462, 12.31], [2.521, 9.362, 11.289], [9.153, 7.661, 11.12], [1.66, 0.186, 10.862], [3.565, 8.89, 8.031], [4.25, 2.17, 6.119], [2.708, 0.703, 13.714], [8.32, 1.009, 12.328], [7.456, 5.672, 23.858], [7.551, 8.795, 19.819], [4.744, 5.91, 23.958], [5.271, 9.211, 20.242], [6.555, 6.935, 16.355], [10.675, 0.356, 13.327], [5.471, 7.249, 20.331], [4.86, 2.007, 23.998], [8.768, 0.558, 24.0], [3.216, 8.977, 19.405], [7.804, 4.688, 20.624], [9.581, 9.317, 19.934], [3.874, 2.91, 18.14], [7.525, 7.6, 23.172], [1.962, 3.866, 22.389], [5.822, 7.622, 24.391], [0.542, 3.79, 23.978], [9.712, 7.156, 15.902], [9.554, 3.683, 19.443], [2.196, 3.881, 18.583], [9.602, 10.579, 16.408], [6.636, 0.318, 13.93], [8.868, 1.641, 21.62], [10.668, 7.621, 20.247], [10.118, 9.38, 23.793], [3.897, 9.642, 21.858], [4.552, 5.563, 20.242], [7.027, 2.378, 18.319], [2.448, 0.288, 18.844], [8.584, 8.358, 24.565], [8.871, 6.482, 22.027], [9.734, 5.409, 23.552], [6.251, 2.256, 22.565], [5.074, 1.961, 19.693], [3.274, 2.416, 22.916], [5.454, 5.697, 22.143], [0.742, 10.575, 20.497], [2.89, 5.322, 23.395], [3.539, 0.299, 24.157], [9.043, 9.313, 22.083], [6.946, 4.178, 22.41], [5.359, 8.265, 18.169], [3.305, 1.23, 20.462], [5.506, 3.724, 20.512], [10.817, 7.069, 24.038], [4.733, 9.236, 23.628], [10.34, 5.558, 17.074], [7.396, 7.779, 18.072], [5.191, 3.957, 24.472], [6.052, 0.317, 24.118], [8.579, 3.597, 23.456], [6.941, 9.819, 17.135], [2.78, 6.757, 20.891], [9.683, 5.699, 20.33], [1.237, 7.187, 17.19], [9.945, 2.101, 23.335], [8.667, 6.163, 18.606], [0.766, 0.652, 23.945], [6.038, 5.306, 18.374], [10.187, 1.872, 20.036], [7.388, 0.417, 22.492], [1.929, 7.461, 19.117], [3.922, 7.923, 16.208], [3.437, 7.65, 23.854], [2.247, 0.52, 22.424], [2.755, 4.17, 20.533], [1.854, 7.127, 22.646], [6.359, 9.071, 22.225], [0.852, 2.248, 21.798], [0.527, 5.322, 21.914], [1.396, 9.096, 22.761], [6.219, 0.59, 20.673], [3.289, 2.849, 15.474], [5.386, 1.692, 12.954], [0.987, 9.376, 18.261], [4.868, 6.344, 16.948], [4.836, 10.707, 18.548], [8.328, 9.768, 14.151], [4.404, 5.237, 15.6], [8.052, 0.791, 17.1], [4.415, 7.364, 13.612], [1.274, 2.086, 18.724], [1.327, 4.263, 16.722], [3.764, 1.447, 12.152], [0.791, 5.486, 18.978], [9.2, 8.606, 17.986], [1.923, 8.885, 12.722], [9.033, 0.66, 18.952], [3.11, 10.632, 16.834], [7.269, 1.474, 15.518], [10.591, 8.704, 16.592], [1.246, 9.322, 15.165], [7.644, 4.165, 18.603], [3.458, 5.943, 18.426], [4.699, 9.607, 16.845], [5.258, 9.975, 15.045], [8.656, 4.246, 17.037]]}, "run_times": ["melt and quench of 2 cells with the learned potential PET-MAD, 64 runs (169 atoms): 2,035 to 5,130 s each on 4 vCPUs (AMD EPYC, Intel Xeon).", "r²SCAN relaxation, 128 runs (169 atoms): 124 to 1,449 s each on 16 vCPUs (AMD EPYC, Intel Xeon).", "HSE06 single point, 4 runs (169 atoms): 440 to 736 s each on 16 vCPUs (AMD EPYC, Intel Xeon)."]}